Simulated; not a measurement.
{"formula": "KCd4AsP2", "space_group": "R-3m", "property": "band gap", "method": {"name": "HSE06, without phonons or spin–orbit coupling, but for the values that name the coupling", "program": "dft", "known_error": "In our tests on 27 semiconductors to which it gave under 1 eV, HSE06 missed the measured gap by 0.2 eV on average."}, "notes": ["The change that spin–orbit coupling makes to the gap is from HSE06 made self-consistent with it.", "In our tests on 16 gaps under 4 eV, HSE06 with the coupling was 0.2 eV narrower than measured on average, and it can be 1 eV narrower in an ionic crystal."], "values": {"band_gap_eV": 0.56, "gap_type": "direct", "valence_top_at": "Γ", "conduction_bottom_at": "Γ", "least_direct_gap_eV": 0.56, "band_gap_with_spin_orbit_eV": 0.49, "least_direct_gap_with_spin_orbit_eV": 0.49}, "structure": {"cell": {"a": 4.378, "c": 35.666}, "sites": [["K", "3a", 0, 0, 0], ["Cd", "6c", 0, 0, 0.2], ["Cd", "6c", 0, 0, 0.4076], ["As", "3b", 0, 0, 0.5], ["P", "6c", 0, 0, 0.2722]], "relaxed_in": "r²SCAN+rVV10", "starting_structure": "a calculated one from the Open Quantum Materials Database"}, "ground_state": {"method": "r²SCAN+rVV10", "program": "dft", "energy_above_hull_meV_per_atom": 0, "band_gap_eV": 0.28, "magnetic_order": "none"}, "run_times": {"this_property": ["HSE06 single point with band energies, 2 runs (8 atoms, 100 k-points): 16 s (bands at 1 k-point) and 33 s (bands at 3 k-points) on 16 vCPUs.", "r²SCAN+SOC single point with band energies (8 atoms, 100 k-points, with a search for the band edges over many further k-points): 23 s on 16 vCPUs (Intel Xeon).", "HSE06+SOC single point (8 atoms, 100 k-points): 93 s on 16 vCPUs (AMD EPYC).", "HSE06+SOC single point with band energies (8 atoms, 100 k-points, bands at 3 k-points): 5.6 min on 32 vCPUs (Intel Xeon).", "r²SCAN single point, 2 runs (8 atoms): 5 s (64 k-points) and 10 s (242 k-points) on 4 vCPUs (Intel Xeon).", "r²SCAN single point with band energies, 2 runs (8 atoms, 121 k-points): 7 s (bands at 3 k-points) and 12 s (bands at 88 k-points) on 4 vCPUs.", "Together these used 3.7 vCPU-hours."]}}